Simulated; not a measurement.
{"formula": "RbCeSe2", "space_group": "R-3m", "property": "phonon spectrum", "method": {"name": "harmonic phonons by finite displacements in r²SCAN+rVV10", "program": "The DFT code for the forces and phonopy 4.13 for the interpolation, with our own scripts for the force constants and sums", "known_error": "In our tests of r²SCAN on magnetic insulators, mostly with a U, the highest optical frequency at Γ, without any longitudinal shift, was typically 1% from the measured one and at worst 35% (17 crystals), and the entropy, which lacks the spins' part, up to 22% too low (4)."}, "notes": ["The force constants are from frozen waves at 6 distinct wavevectors, on a superlattice that is at least 8 Å across.", "Its magnetic state has less symmetry than its space group, as has any distortion that comes with it, which can split modes, and where it makes two kinds of one named point, the softer is listed.", "The LO–TO splitting is from Born charges and ε∞ found by perturbation theory with PBEsol+U, on the crystal as relaxed in PBEsol+U, with a U of 4 eV on Ce, so the longitudinal modes and the highest frequency are less sure than the rest.", "The optical frequencies at Γ are without the shift of the longitudinal modes.", "On a superlattice under 10 Å across the displacements may be off by 5% or more, since it has few of the long waves on which they rest.", "The sums over the modes are given whether or not the crystal survives to each temperature, and leave out anharmonicity, thermal expansion and the spins' part.", "An instability between the calculated wavevectors could be missed, as could a weak one to a uniform strain.", "The Debye temperature is that of a Debye spectrum with the same mean frequency, and can lie far from the usual one, which rests on the sound waves.", "The dispersion's lines are in the reciprocal axes of the conventional cell, and run from Γ up to the wave that doubles the primitive cell. A point with * is interpolated, which is least sure for the lowest branches, and can make a real mode imaginary. At ζ = 0 the longitudinal modes have their shift for that direction. On a superlattice under 10 Å across, a low mode with * can be off by half or more, as one was in our test of HfVGe. The moments make some equivalent directions unlike. Each line is only one of those, and its indices don't say which.", "Wavevectors q are in the reciprocal axes of the conventional cell.", "The remaining notes are on the crystal's structure and ground state.", "r²SCAN leaves the 4f electron of trivalent Ce at the Fermi level, which can make an insulator a metal. A partly filled 4f shell has several states in r²SCAN, and a calculation can end in one that is up to 0.1 eV per atom above the lowest.", "r²SCAN+rVV10 can choose the wrong magnetic order, or give one to a crystal that really has none."], "caution": "The crystal's structure or ground state is in some doubt; see the notes after the results.", "values": {"has_imaginary_modes": false, "highest_frequency_cm-1": 196, "optical_frequencies_at_gamma_cm-1": [71, 71, 108, 119, 119, 128, 128, 150, 169], "highest_longitudinal_frequency_at_gamma_cm-1": 196, "frequencies_at_zone_boundary_cm-1": {"q = (0, 0, 3/2)": [35, 35, 58, 59, 59, 93, 121, 121, 127, 127, 163, 192], "q = (0, 1/2, 1)": [56, 57, 79, 84, 86, 116, 117, 123, 129, 135, 153, 167], "q = (1/2, 0, 1/2)": [63, 71, 72, 83, 86, 107, 120, 126, 127, 134, 154, 167]}, "dispersion_cm-1": {"(ζ, 0, 0)": {"ζ = 0": [0, 0, 0, 71, 71, 108, 119, 119, 128, 150, 169, 196], "ζ = 3/8*": [62, 65, 70, 80, 88, 106, 118, 127, 129, 139, 145, 177], "ζ = 3/4*": [41, 50, 72, 73, 85, 103, 112, 132, 134, 141, 156, 174], "ζ = 9/8*": [37, 43, 56, 61, 70, 97, 118, 123, 130, 143, 164, 185], "ζ = 3/2": [56, 57, 79, 84, 86, 116, 117, 123, 129, 135, 153, 167]}, "(ζ, ζ, 0)": {"ζ = 0": [0, 0, 0, 71, 71, 108, 119, 119, 128, 150, 169, 196], "ζ = 1/6*": [48, 63, 74, 75, 90, 97, 116, 118, 137, 141, 151, 182], "ζ = 1/4*": [61, 74, 74, 82, 96, 106, 116, 117, 137, 142, 148, 163], "ζ = 1/3*": [67, 72, 73, 81, 105, 105, 123, 125, 134, 136, 150, 151], "ζ = 1/2": [56, 57, 79, 84, 86, 116, 117, 123, 129, 135, 153, 167]}, "(0, 0, ζ)": {"ζ = 0": [0, 0, 0, 71, 71, 119, 119, 125, 128, 128, 150, 192], "ζ = 3/8*": [12, 12, 18, 70, 70, 119, 119, 120, 128, 128, 153, 192], "ζ = 3/4*": [22, 22, 35, 66, 66, 110, 120, 120, 128, 128, 158, 192], "ζ = 9/8*": [31, 31, 50, 62, 62, 99, 121, 121, 127, 127, 162, 192], "ζ = 3/2": [35, 35, 58, 59, 59, 93, 121, 121, 127, 127, 163, 192]}}, "density_of_states": {"bin_width_cm-1": 10, "percent_of_modes": [0, 0, 0, 1, 3, 6, 9, 11, 9, 4, 6, 10, 8, 11, 10, 3, 4, 3, 2, 0]}, "mean_frequency_cm-1": 108, "mean_frequency_by_element_cm-1": {"Rb": 79, "Ce": 110, "Se": 121}, "debye_temperature_of_the_mean_frequency_K": 206, "widest_gap_cm-1": 0, "zero_point_energy_meV_per_atom": 20.0, "vibrational_free_energy_meV_per_atom": {"50 K": 19, "100 K": 12, "200 K": -15, "298 K": -55, "600 K": -221, "1000 K": -500}, "vibrational_entropy_J_per_K_mol_atoms": {"50 K": 6.8, "100 K": 18.3, "200 K": 33.8, "298 K": 43.4, "600 K": 60.6, "1000 K": 73.3}, "isochoric_heat_capacity_J_per_K_mol_atoms": {"50 K": 12.4, "100 K": 20.3, "200 K": 23.6, "298 K": 24.3, "600 K": 24.8, "1000 K": 24.9}, "isochoric_specific_heat_at_298_K_J_per_g_K": 0.254, "mean_on_site_force_constant_N_per_m": {"Rb": 34, "Ce": 115, "Se": 73}, "rms_displacement_along_one_axis_at_298_K_Å": {"Rb": 0.131, "Ce": 0.092, "Se": 0.101}, "rms_displacement_along_one_axis_at_0_K_Å": {"Rb": 0.052, "Ce": 0.037, "Se": 0.045}, "rms_displacement_by_axis_at_298_K_Å": {"Rb": {"c": 0.118, "perpendicular to c": 0.137}, "Ce": {"c": 0.105, "perpendicular to c": 0.085}, "Se": {"c": 0.104, "perpendicular to c": 0.099}}}, "structure": {"cell": {"a": 4.394, "c": 23.62}, "sites": [["Rb", "3a", 0, 0, 0], ["Ce", "3b", 0, 0, 0.5], ["Se", "6c", 0, 0, 0.2343]], "relaxed_in": "r²SCAN+rVV10", "starting_structure": "a measured one from the Crystallography Open Database"}, "ground_state": {"method": "r²SCAN+rVV10", "program": "dft", "energy_above_hull_meV_per_atom": 0, "magnetic_order": "antiferromagnetic", "kind_of_order_is_decided_in_this_method": false}, "notes_on_the_results": {"notes": ["The zone's boundary is listed only where a wave doubles the cell. The softest mode there has 54% of its kinetic energy on Ce and 46% on Se, and moves the atoms mostly perpendicular to c. Ce moves furthest.", "The spectrum has no gap wider than 6 cm⁻¹.", "The forces are those of its calculated antiferromagnetic order at 0 K.", "The remaining notes are on the crystal's structure and ground state.", "The magnetic order is undecided, since the lowest states are too close to rank with confidence.", "Beside the open 4f shell of trivalent Ce, the gap in r²SCAN+rVV10 usually opens at the 4f levels, and one of this size was typically a third of HSE06's in our tests."]}, "run_times": {"this_property": ["r²SCAN+rVV10 single point, 42 runs (spin-polarised): from 1.7 min (8 atoms, 240 k-points) to 23 min (16 atoms, 120 k-points) on 16 vCPUs (AMD EPYC), summing to 5.8 h.", "r²SCAN+rVV10 single point, with its SCF unconverged, 2 runs (16 atoms, 120 k-points, spin-polarised): 27 to 31 min each on 16 vCPUs (AMD EPYC).", "PBEsol+U single point, 5 runs (8 atoms, spin-polarised): from 8 s (25 k-points, light settings) to 68 s (36 k-points) on 4 vCPUs (AMD EPYC), summing to 2.6 min.", "PBEsol+U search for the lowest filling of the orbitals, 2 runs (8 atoms, 12 k-points, spin-polarised, light settings): 6 to 85 s each on 4 vCPUs (AMD EPYC).", "PBEsol+U relaxation (8 atoms, 36 k-points, spin-polarised, 5 steps): 64 s on 4 vCPUs (AMD EPYC).", "PBEsol+U single point with band energies (8 atoms, 162 k-points, bands at 61 k-points, spin-polarised): 21 s on 16 vCPUs (AMD EPYC).", "PBEsol+U single point with band energies (8 atoms, 162 k-points, bands at 17 k-points, spin-polarised): 44 s on 4 vCPUs (AMD EPYC).", "PBEsol+U DFPT permittivity and Born charges with their ground state (8 atoms, 72 k-points, 384-point k-mesh for the field's response in a reduced basis, 480-point k-mesh for the sum of the electric susceptibility, spin-polarised): 7.1 min on 16 vCPUs (AMD EPYC).", "phonopy, phonon spectrum and thermal properties from given force constants (4 atoms): 2 s on 4 vCPUs (AMD EPYC).", "phonopy, phonon density of states from given force constants (4 atoms): 2 s on 4 vCPUs (AMD EPYC).", "phonopy, phonon dispersion from given force constants (4 atoms): 2 s on 4 vCPUs (AMD EPYC).", "Together these used 110 vCPU-hours."]}}